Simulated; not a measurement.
{"formula": "Fe8Co", "space_group": "I4/mmm", "property": "Raman spectrum", "method": {"name": "harmonic modes at Γ, from force constants by displacements in r²SCAN", "program": "The DFT code, with our own scripts for the modes and their symmetries", "known_error": "In our tests on 8 metals, half of 23 measured Raman lines were met within 2.1%, but three were 13 to 15% off."}, "notes": ["The lines' areas aren't calculated.", "Scattering by magnons is left out.", "The k-points can move a metal's low modes far: in our tests a denser mesh raised one by half in one metal, and made a large imaginary one real in another.", "The remaining notes are on the crystal's structure and ground state.", "r²SCAN puts the magnetic metals Cr, Fe and Co too low in energy beside many of their compounds, so one that has been made can seem unstable, most of all where that element is among its competing phases.", "r²SCAN can give a metal moments that are too large, or that the real one lacks, and can choose the wrong order."], "caution": "Some of these results are doubtful; see the notes after them.", "structure": {"cell": {"a": 8.588, "c": 2.843}, "sites": [["Fe", "8h", 0.3355, 0.3355, 0], ["Fe", "8i", 0.3344, 0, 0], ["Co", "2a", 0, 0, 0]], "relaxed_in": "r²SCAN", "starting_structure": "a calculated one from the Alexandria database"}, "values": {"lines_allowed_by_symmetry": 8, "strongest_line_cm-1": null, "strongest_line_percent_of_area": null, "strongest_line_efficiency_1e-9_per_cm_per_sr": null, "total_efficiency_1e-9_per_cm_per_sr": null, "lines": [{"frequency_cm-1": 146, "symmetry": "B1g", "kinetic_energy_and_motion": "Fe 100%"}, {"frequency_cm-1": 193, "symmetry": "Eg", "kinetic_energy_and_motion": "Fe 100%"}, {"frequency_cm-1": 245, "symmetry": "B2g", "kinetic_energy_and_motion": "Fe 100%"}, {"frequency_cm-1": 246, "symmetry": "Eg", "kinetic_energy_and_motion": "Fe 100%"}, {"frequency_cm-1": 260, "symmetry": "B2g", "kinetic_energy_and_motion": "Fe 100%"}, {"frequency_cm-1": 277, "symmetry": "A1g", "kinetic_energy_and_motion": "Fe 100%"}, {"frequency_cm-1": 279, "symmetry": "B1g", "kinetic_energy_and_motion": "Fe 100%"}, {"frequency_cm-1": 296, "symmetry": "A1g", "kinetic_energy_and_motion": "Fe 100%"}], "optical_modes_by_where_symmetry_allows_them": {"Raman": "2A1g + 2B1g + 2B2g + 2Eg", "infrared": "2A2u + 4Eu", "neither Raman nor infrared": "2A2g + B1u + B2u"}}, "ground_state": {"method": "r²SCAN", "program": "dft", "energy_above_hull_meV_per_atom": 2, "magnetic_order": "ferromagnetic"}, "notes_on_the_results": {"notes": ["In r²SCAN the crystal has no gap, so any laser would be in resonance.", "A separate calculation of its harmonic spectrum, by frozen waves, found no imaginary mode at its own wavevectors."]}, "run_times": {"this_property": ["r²SCAN finite-difference Γ-point phonons with their ground state (9 atoms, 768 k-points, spin-polarised): 13 min on 16 vCPUs (Intel Xeon)."]}}